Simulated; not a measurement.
{"formula": "WMoTe3Se", "space_group": "P-6m2", "property": "band gap", "method": {"name": "HSE06, without phonons or spin–orbit coupling, but for the values that name the coupling", "program": "dft", "known_error": "In our tests on 27 semiconductors to which it gave under 1 eV, HSE06 missed the measured gap by 0.2 eV on average."}, "notes": ["The change that spin–orbit coupling makes to the gap is from HSE06 made self-consistent with it.", "The gap with the coupling is the one to compare with measurement.", "In our tests on 16 gaps under 4 eV, HSE06 with the coupling was 0.2 eV narrower than measured on average, and it can be 1 eV narrower in an ionic crystal.", "The remaining notes are on the crystal's structure and ground state.", "The ground state's two gaps alone don't show whether spin–orbit coupling has inverted the bands."], "caution": "Some of these results are doubtful; see the notes after them.", "values": {"band_gap_eV": 0.65, "gap_type": "direct", "valence_top_at": "K", "conduction_bottom_at": "K", "least_direct_gap_eV": 0.65, "band_gap_with_spin_orbit_eV": 0.33, "least_direct_gap_with_spin_orbit_eV": 0.33}, "structure": {"cell": {"a": 3.474, "c": 27.927}, "sites": [["W", "1a", 0, 0, 0], ["W", "1b", 0, 0, 0.5], ["Mo", "2h", "1/3", "2/3", 0.2433], ["Te", "2g", 0, 0, 0.1782], ["Te", "2g", 0, 0, 0.3085], ["Te", "2h", "1/3", "2/3", 0.4346], ["Se", "2h", "1/3", "2/3", 0.0576]], "relaxed_in": "r²SCAN+rVV10", "starting_structure": "a calculated one from the Alexandria database"}, "ground_state": {"method": "r²SCAN+rVV10", "program": "dft", "energy_above_hull_meV_per_atom": 34, "band_gap_eV": 0.42, "band_gap_with_spin_orbit_eV": 0.18, "magnetic_order": "none"}, "notes_on_the_results": {"notes": ["In so narrow a gap the coupling may have inverted the bands, which this calculation doesn't check."]}, "run_times": {"this_property": ["HSE06 single point with band energies, 2 runs (12 atoms): 42 s (49 k-points, bands at 6 k-points) and 69 s (64 k-points, bands at 5 k-points) on 16 vCPUs (AMD EPYC).", "HSE06 single point, 2 runs (12 atoms): 20 s (49 k-points) and 34 s (64 k-points) on 16 vCPUs (AMD EPYC).", "HSE06+SOC single point with band energies, 2 runs (12 atoms, 49 k-points): 95 s (bands at 1 k-point) and 5.5 min (bands at 3 k-points) on 32 vCPUs (AMD EPYC).", "Together these used 4.5 vCPU-hours."]}}